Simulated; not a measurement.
{"formula": "Ba6Sr7", "space_group": "R-3m", "property": "plasma frequency and Fermi velocity", "method": {"name": "r²SCAN", "program": "The DFT code and BoltzTraP2 26.3.1", "known_error": "In our tests on 28 metals, its plasma frequencies missed the measured ones by 13% in the median and were mostly too high, most of all in the magnets Fe and FeSn, at 1.7 and 2.6 times the measured."}, "notes": ["BoltzTraP2 interpolated the bands from 98 irreducible k-points. The sums over the Fermi surface are at 300 K, without spin–orbit coupling. The plasma frequency is Drude's, unscreened. All electrons are taken to have one mean free path λ, which isn't calculated. Correlations that make electrons heavier are left out.", "These are the figures of the magnetic order that is given, and can change much with that order."], "caution": "The crystal's structure or ground state is in some doubt; see the notes after the results.", "values": {"plasma_frequency_eV": 0.88, "rms_fermi_velocity_1e5_m_per_s": 1.57, "resistivity_times_mean_free_path_1e-16_ohm_m2": 105, "lowest_plasma_frequency_eV": 0.76, "highest_plasma_frequency_eV": 0.94, "resistivity_times_mean_free_path_along_best_axis_1e-16_ohm_m2": 95.6, "resistivity_times_mean_free_path_along_worst_axis_1e-16_ohm_m2": 132}, "structure": {"cell": {"a": 8.176, "c": 43.765}, "sites": [["Ba", "6c", 0, 0, 0.1678], ["Ba", "6c", 0, 0, 0.3504], ["Ba", "6c", 0, 0, 0.4534], ["Sr", "3a", 0, 0, 0], ["Sr", "18h", 0.166, 0.834, 0.7437]], "relaxed_in": "r²SCAN", "starting_structure": "a calculated one from the Alexandria database"}, "ground_state": {"method": "r²SCAN", "program": "dft", "energy_above_hull_meV_per_atom": 20, "magnetic_order": "ferromagnetic", "kind_of_order_is_decided_in_this_method": false}, "notes_on_the_results": {"notes": ["The plasma frequency is 0.94 eV in the ab plane and 0.76 along c, with a root mean square of 0.88.", "The resistivity times λ is 95.6 × 10⁻¹⁶ Ω m² in the ab plane and 132 along c, with a harmonic mean of 105.", "The mean plasma frequency is 0.64 eV for the majority spin and 0.60 eV for the minority spin, which add in squares. In these sums the two spins have 0.42 and 0.37 states per eV and atom, with root-mean-square velocities of 1.57 and 1.57 × 10⁵ m/s. With one relaxation time, the current's spin polarisation is 7%, in favour of the majority spin.", "The remaining notes are on the crystal's structure and ground state.", "The magnetic order is undecided, since no other order was obtained on this structure. DFT often gives a metal weak moments that the real one lacks, so this one's may not be real.", "A distortion to a lower symmetry shifts atoms by up to 0.10 Å, which is averaged out in the structure that is given."]}, "run_times": {"this_property": ["r²SCAN single point with band energies, 5 runs (13 atoms, 196 k-points, spin-polarised): from 99 s (bands at 16 k-points) to 5.5 min (bands at 320 k-points) on 16 vCPUs (AMD EPYC), summing to 16 min.", "BoltzTraP2, band interpolation and Boltzmann transport, 3 runs (13 atoms): from 4 s (24 bands, 16 irreducible k-points) to 5 s (24 bands, 98 irreducible k-points) on 4 vCPUs (Intel Xeon), summing to 14 s.", "Together these used 4.2 vCPU-hours."]}}